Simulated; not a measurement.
{"formula": "C4H4CuN3O3", "space_group": "Pnma", "property": "spin–orbit splittings at the band edges", "method": {"name": "r²SCAN with spin–orbit coupling", "program": "dft", "known_error": "In our tests on 11 semiconductors with no atom heavier than tellurium, r²SCAN's split-off energies were typically 5% under the measured ones (in Carrier and Wei, arXiv:cond-mat/0403409), while its gaps are usually too narrow, and its spin splittings have had only one test against measurement (Sakano et al., arXiv:1205.3005)."}, "notes": ["The bands, and so the gap, were made self-consistent with spin–orbit coupling, with no atom moved.", "The crystal has an inversion, which with time reversal keeps every level twofold, so no band's spins are split.", "Coordinates of k are in the reciprocal axes of the conventional cell.", "The remaining notes are on the crystal's structure and ground state.", "r²SCAN+rVV10 puts Cu's and Ag's filled d levels too high, so such a compound's gap is typically 0.6 to 1.1 eV too narrow, and can close."], "values": {"r²SCAN_gap_without_the_coupling_eV": 1.07, "r²SCAN_gap_with_the_coupling_eV": 1.06, "valence_top_at": "near k = (0, 0.17, 0.04)", "conduction_bottom_at": "Γ", "valence_spin_splitting_meV": 0, "valence_spin_splitting_coefficient_α_eV_Å": 0, "conduction_spin_splitting_meV": 0, "conduction_spin_splitting_coefficient_α_eV_Å": 0}, "structure": {"cell": {"a": 8.135, "b": 6.48, "c": 11.394}, "sites": [["Cu", "4c", 0.0748, 0.25, 0.1603], ["C", "8d", 0.0815, 0.1436, 0.8406], ["C", "8d", 0.1801, 0.6437, 0.0856], ["O", "4c", 0.118, 0.25, 0.3537], ["O", "4c", 0.3569, 0.25, 0.1812], ["O", "4c", 0.4447, 0.25, 0.0002], ["N", "4c", 0.4728, 0.25, 0.1068], ["N", "8d", 0.0523, 0.5341, 0.1276], ["H", "8d", 0.1889, 0.0567, 0.814], ["H", "8d", 0.215, 0.0597, 0.5524]], "relaxed_in": "r²SCAN+rVV10", "starting_structure": "a measured one from the Crystallography Open Database"}, "ground_state": {"method": "r²SCAN+rVV10", "program": "dft", "energy_above_hull_meV_per_atom": 481, "magnetic_order": "none"}, "notes_on_the_results": {"notes": ["Without the coupling, neither edge is a threefold level that lies clear of the other bands, so no split-off energy is given.", "The remaining notes are on the crystal's structure and ground state.", "Its volume ends 5% smaller than in the measured structure from which it began. The calculation leaves out thermal and zero-point expansion."]}, "run_times": {"this_property": ["r²SCAN single point (60 atoms, 18 k-points): 22 s on 4 vCPUs (AMD EPYC).", "r²SCAN single point (60 atoms, 72 k-points): 16 s on 16 vCPUs (AMD EPYC).", "r²SCAN single point with band energies, 2 runs (60 atoms, 18 k-points): 11 s (bands at 11 k-points) and 19 s (bands at 54 k-points) on 16 vCPUs (AMD EPYC).", "r²SCAN+SOC single point with band energies (60 atoms, 18 k-points, with a search for the band edges over many further k-points): 38 s on 16 vCPUs (AMD EPYC).", "Together these used 24 vCPU-minutes."]}}